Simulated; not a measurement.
{"formula": "HfZr", "space_group": "P-6m2", "property": "optical response and colour of a metal", "method": {"name": "r²SCAN", "program": "dft", "known_error": "In our tests on 21 metals, its reflectance near 633 nm missed the measured one by 4 percentage points in the median, but by 19 to 28 in copper, TiN and AuAl₂, and in an earlier test by 38 in VN."}, "notes": ["The spectrum is that of independent particles, without local fields or spin–orbit coupling. The free electrons' damping isn't calculated, but taken as 0.1 eV. The transitions between bands are smeared by 0.1 eV, and their lifetimes, which would smooth peaks and dips, are left out.", "A reflectance is a flat surface's at normal incidence, and the colour is that of its mirror reflection in daylight. They and ε are means over polarisations. The film is free-standing and has that mean ε, and the sunlight is AM1.5G. The sphere is far smaller than the wavelength, and a value for a range is a mean over photon energy. The dip is the lowest clear local minimum from 390 to 750 nm, and its place is only rough.", "The lowest plasmon is taken as the first energy at which ε₁ rises through zero with an ε₂ under 2, or under 5 if that zero is sharp. The strongest peak of energy loss can lie far higher. Over 8 eV ε₁ often grazes zero, so the plasmon can be many eV wide, and another zero could have counted. Its energy hasn't been tested against measurement."], "structure": {"cell": {"a": 3.22, "c": 5.104}, "sites": [["Hf", "1a", 0, 0, 0], ["Zr", "1d", "1/3", "2/3", 0.5]], "relaxed_in": "r²SCAN", "starting_structure": "a calculated one from the Materials Project"}, "values": {"unscreened_plasma_energy_of_free_electrons_eV": 3.94, "least_unscreened_plasma_energy_over_polarisations_eV": 3.8, "polarisation_of_plasmon_and_onset": "none, as they are those of the mean ε", "lowest_plasmon_eV": 9.31, "interband_onset_eV": null, "reflectance_percent": {"450 nm": 58, "550 nm": 63, "633 nm": 59, "650 nm": 58}, "permittivity_at_633_nm": {"ε1": 1.5, "ε2": 33}, "dip_in_reflectance": {"wavelength_nm": 700, "reflectance_percent": 56}, "interband_ε2": {"0.5 eV": 28, "0.75 eV": 45, "1 eV": 43, "1.25 eV": 31, "1.5 eV": 33, "2 eV": 32, "3 eV": 19, "5 eV": 7.7}, "colour_CIELAB": {"L*": 83, "a*": -3, "b*": 3, "C*": 5}, "sunlight_absorbed_by_an_opaque_piece_percent": 40, "daylight_through_a_10_nm_film_percent": 15, "width_of_hyperbolic_range_eV": 0.0, "absorption_of_a_small_sphere_in_water_um2_per_um3": {"400 to 700 nm": 11, "700 to 1350 nm": 4.1}, "mean_interband_ε2_from_800_to_2500_nm": 37}, "ground_state": {"method": "r²SCAN", "program": "dft", "energy_above_hull_meV_per_atom": 31, "magnetic_order": "none"}, "notes_on_the_results": {"notes": ["The free electrons' plasma energy is 3.94 eV (4.0 across c and 3.8 along c). The mean ε₁ first rises through zero at 0.56 eV, but with an ε₂ of 37 that is too damped to count as a plasmon. The lowest zero that is sharp, or has little loss, is the plasmon at 9.31 eV.", "Up to 8 eV, the mean ε₂ of the transitions between bands has a local peak of 54 at 0.9 eV. It is already over 1 at 0.3 eV, the lowest energy that is looked at, so no onset is given. A clear window, in which it stays under 1 just above the plasmon, is looked for only where the plasmon lies under 5 eV.", "At 633 nm, by axis, ε is 9.0 + 25i across c and −14 + 49i along c. Depending on the polarisation, it reflects 53% across c and 71% along c, a contrast of 18 points.", "The absorption of a small sphere of it in water has no strong, clear peak between 0.5 and 5 eV, but rises to 67 μm² per μm³ by 5 eV. The sphere's plasmon needs ε₁ near −3.5 and a small ε₂.", "From 1.85 eV to 2.35 eV, ε₁ is negative for one polarisation and positive for another, and that is the widest of several such stretches. But to count as hyperbolic it has to be larger in size than ε₂ in both, and no such range is 0.05 eV wide. Within that stretch it comes nearest at 1.98 eV, where ε is 8.8 + 25i across c and −16 + 47i along c."]}, "run_times": {"this_property": ["r²SCAN single point with independent-particle optics (2 atoms, 1,764 k-points, 45 bands, k·p interpolation between the k-points): 40 s on 4 vCPUs (Intel Xeon)."]}}